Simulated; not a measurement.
{"formula": "FeV2O6", "space_group": "C2/m", "property": "orbital make-up of the electronic states", "method": {"name": "r²SCAN+U (U = 2.5 eV on Fe and 1 eV on V), with Löwdin's projections of the states", "program": "our DFT code", "known_error": "In our tests on eleven compounds of Cr to Ni, VASP's U, which acts on other orbitals than our DFT code's, gave the d states 1 to 9 points more of the valence edge, in one made the lowest empty state another band's, and moved the d states' centre up by up to 0.4 eV and the anion's p down by up to 0.6 in the five where those were compared, while another choice of orbitals often changes a share by 10 to 60% of itself."}, "notes": ["Our DFT code projects the states on free atoms' orbitals, made orthogonal by Löwdin's method, and our own script averages over energy, so counts and shares are approximate.", "A shell's centre is the mean energy of the middle 80% of its filled states, over all its element's atoms, and its marks are the means around their 10% and 90% points. Its count includes its share of the bonds, so a formally empty shell has one too.", "What a shell has below the lowest energy that is counted, as in the 2s bands of N, O and F, is left out, so its count can be short.", "Energies are from the valence-band top, and states are counted down to −12 eV. A shell may have gaps between its marks, so its centre is a mean and needn't be a level. Weight in a distant band can pull a mark far out, and the centre too.", "The U lowers the filled states of the shell that it acts on and raises the empty ones, so these figures depend on its size.", "The shares of the highest filled and the lowest empty state are means over any states that are degenerate with them. Those within 0.3 eV can differ, since a flatter band nearby can outweigh that state.", "The rest of the states lies in shells that aren't named, such as most elements' outer s, or in no orbital, as between the atoms. Most metals' empty p shells aren't projected on, so their neighbours' counts and shares take in part of that weight.", "The remaining notes are on the crystal's structure and ground state.", "In our tests on oxides, the gap in r²SCAN with a U missed measured ones by 0.5 eV on average, and was about as often too wide as too narrow.", "r²SCAN+U can choose the wrong magnetic order, or give one to a crystal that really has none."], "caution": "The crystal's structure or ground state is in some doubt; see the notes after the results.", "values": {"filled_shells": {"Fe 3d": {"electrons_per_atom": 6.1, "centre_eV": -3.23, "lower_mark_eV": -5.8, "upper_mark_eV": -0.2}, "V 3d": {"electrons_per_atom": 2.9, "centre_eV": -4.77, "lower_mark_eV": -6.3, "upper_mark_eV": -2.6}, "O 2p": {"electrons_per_atom": 4.8, "centre_eV": -3.92, "lower_mark_eV": -6.1, "upper_mark_eV": -2.0}}, "shares_within_0.3_eV_of_the_valence_band_top_percent": {"Fe 3d": 92, "O 2p": 4, "V 3d": 3, "the rest": 1}, "shares_within_0.3_eV_of_the_conduction_band_bottom_percent": {"V 3d": 76, "O 2p": 16, "Fe 3d": 2, "the rest": 5}, "shares_of_the_highest_filled_state_percent": {"Fe 3d": 97, "O 2p": 2, "V 3d": 1}, "shares_of_the_lowest_empty_state_percent": {"V 3d": 78, "O 2p": 15, "Fe 3d": 2, "the rest": 6}}, "structure": {"cell": {"a": 9.302, "b": 3.493, "c": 6.699, "beta": 110.43}, "sites": [["Fe", "2a", 0, 0, 0], ["V", "4i", 0.1973, 0, 0.6592], ["O", "4i", 0.0398, 0, 0.7256], ["O", "4i", 0.3049, 0, 0.4327], ["O", "4i", 0.3466, 0, 0.886]], "relaxed_in": "r²SCAN+U (U = 2.5 eV on Fe and 1 eV on V)", "starting_structure": "a calculated one from the Alexandria database"}, "ground_state": {"method": "r²SCAN+U", "program": "our DFT code", "energy_above_hull_meV_per_atom": 13, "magnetic_order": "antiferromagnetic", "kind_of_order_is_decided_in_this_method": false}, "notes_on_the_results": {"notes": ["The remaining notes are on the crystal's structure and ground state.", "The magnetic order is undecided, since the lowest states are too close to rank with confidence.", "The electrons with a U may settle in several states, and this is the lowest that a search found in this cell."]}, "run_times": {"this_property": ["Our DFT code, r²SCAN+U single point with density of states (18 atoms, 8×8×8 k-mesh, 17×17×17 k-mesh for the density of states, spin-polarised): 2.6 min on 16 vCPUs (AMD EPYC)."]}}